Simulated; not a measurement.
{"formula": "SrP5", "space_group": "Pnma", "property": "relaxed structure and formation energy", "method": {"name": "r²SCAN", "program": "dft", "known_error": "On compounds other than oxides and halides in our tests, it missed measured formation enthalpies by 0.06 eV per atom and volumes by 1.6% on average. Its competing phases and elements may have used any of our builds. Put on one zero, their energies agreed within 0.13 meV per atom in nine of ten, but about one magnetic run in fifty ended in another state."}, "notes": ["The hull is built from a list of measured and predicted phases of these elements, in the same method. Most of those were relaxed by a learned potential and then loosely by DFT, which in a few left the potential's cell as it was.", "The states at the Fermi level are averaged over about 0.1 eV.", "A label such as P1 counts that element's sites, in the structure's order.", "The formation energy is relative to fcc Sr (ferromagnetic in r²SCAN, unlike the real metal; the moments lower that metal by about 8 meV per Sr atom) and black P (measured enthalpies usually start from red P or else from white P, which lies higher)."], "values": {"formation_energy_eV_per_atom": -0.441, "energy_above_hull_meV_per_atom": 104, "cohesive_energy_eV_per_atom": 3.56, "band_gap_eV": 0.0, "states_at_fermi_level_per_eV_per_atom": 0.08, "unenhanced_sommerfeld_coefficient_mJ_per_K2_per_mol_of_atoms": 0.18, "density_g_per_cm3": 3.1, "volume_Å3_per_atom": 21.62, "magnetic_order": "none", "dimensions_of_bonding": 3, "is_polar": false, "nearest_neighbours_Å": {"P–P": 2.19, "Sr–P": 3.13}, "neighbours": {"Sr": "9 P at 3.13 to 3.36 Å [3 more P at 3.72 to 3.83 Å]", "P1": "3 P (1 at 2.23 and 2 at 2.27 Å) and 1 Sr at 3.14 Å", "P2": "3 P (1 at 2.19 and 2 at 2.20 Å) and 1 Sr at 3.13 Å", "P3": "2 P at 2.19 and 2.23 Å (102° apart) and 3 Sr (1 at 3.18 and 2 at 3.33 Å)", "P4": "3 P (1 at 2.20, 1 at 2.27 and 1 at 2.29 Å) and 2 Sr at 3.30 and 3.36 Å"}, "lowest_mixture_of_other_formulas": [{"formula": "SrP7", "space_group": "P2_1/c", "share_of_atoms": 0.667, "formation_energy_eV_per_atom": -0.425, "structure_is_by_analogy": true}, {"formula": "SrP3", "space_group": "C2/m", "share_of_atoms": 0.333, "formation_energy_eV_per_atom": -0.784, "structure_is_from": "the Materials Project"}], "energy_above_that_mixture_meV_per_atom": 104}, "structure": {"cell": {"a": 12.58, "b": 6.474, "c": 6.372}, "sites": [["Sr", "4c", 0.0916, 0.25, 0.0638], ["P", "4c", 0.1925, 0.25, 0.5153], ["P", "4c", 0.3361, 0.25, 0.9749], ["P", "4c", 0.3592, 0.25, 0.6343], ["P", "8d", 0.0718, 0.007, 0.6098]], "relaxed_in": "r²SCAN", "before_relaxation": {"source": "a calculated one from the Open Quantum Materials Database", "space_group": "Pnma", "cell": {"a": 12.466, "b": 6.468, "c": 6.428}, "sites": [["Sr", "4c", 0.091, 0.25, 0.0651], ["P", "4c", 0.1945, 0.25, 0.5114], ["P", "4c", 0.3346, 0.25, 0.9723], ["P", "4c", 0.3627, 0.25, 0.6348], ["P", "8d", 0.0726, 0.0074, 0.6105]]}}, "notes_on_the_results": {"notes": ["DFT reaches this structure both by itself and after a learned potential has taken the relaxation's first steps. No distortion of lower symmetry was looked for, except any that an order of spins or orbitals brings, so the crystal may be unstable against one.", "Through its 9 P, Sr shares faces with 2 Sr, and corners with 2 Sr.", "Another structure of this formula, one built by analogy with a form of YbP₅, in space group P2_1, lies 48 meV per atom below the crystal. That structure has a formation energy of −0.489 eV per atom and 23.2 Å³ per atom, and is listed with 24 atoms in its primitive cell. On its own mesh of k-points, that structure's gap is 0.8 eV in r²SCAN (a full calculation, which looks between those k-points, may find it up to 1 eV narrower, or closed).", "No moments survive from a start with parallel spins.", "It has no gap, as the valence and conduction bands overlap, by at least 0.23 eV."]}, "run_times": {"relaxation_and_ground_state": ["The learned potential PET-MAD, first guess at the structure, which DFT may not use (24 atoms): 29 s on 4 vCPUs (AMD EPYC).", "r²SCAN single point, 3 runs (24 atoms): from 26 s (64 k-points, light settings) to 32 s (18 k-points, spin-polarised) on 4 vCPUs (Intel Xeon), summing to 90 s.", "r²SCAN single point, 2 runs (24 atoms): 16 s (64 k-points, spin-polarised, light settings) and 18 s (180 k-points) on 16 vCPUs (Intel Xeon).", "r²SCAN relaxation, 2 runs (24 atoms): 10 s (36 k-points, 7 steps) and 32 s (72 k-points, 12 steps) on 16 vCPUs.", "r²SCAN single point with band energies, 3 runs (24 atoms, 100 k-points): from 9 s (bands at 16 k-points) to 39 s (bands at 120 k-points) on 16 vCPUs, summing to 60 s.", "Together these used 44 vCPU-minutes."]}}